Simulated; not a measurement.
{"formula": "Cu2CdGeSe4", "space_group": "I-42m", "property": "relaxed structure and formation energy", "method": {"name": "r²SCAN", "program": "dft", "known_error": "On compounds other than oxides and halides in our tests, it missed measured formation enthalpies by 0.06 eV per atom and volumes by 1.6% on average. Its competing phases and elements may have used one too. Put on one zero, their energies agreed within 0.13 meV per atom in nine of ten, but about one magnetic run in fifty ended in another state."}, "notes": ["A learned potential took the relaxation's first steps, and DFT finished it. No distortion of lower symmetry was looked for, except any that an order of spins or orbitals brings, so the crystal may be unstable against one.", "The hull is built from a list of measured and predicted phases of these elements, in the same method. Most of those were relaxed by a learned potential and then loosely by DFT, which in a few left the potential's cell as it was.", "In our tests the cohesive energies of 22 transition metals missed by 0.4 eV per atom on average, and a compound carries its elements' errors in proportion.", "The formation energy is relative to fcc Cu, hcp Cd, diamond Ge and trigonal Se.", "r²SCAN puts Cu's and Ag's filled d levels too high, so such a compound's gap is typically 0.6 to 1.1 eV too narrow, and can close."], "caution": "Some of these results are doubtful; see the notes after them.", "structure": {"cell": {"a": 5.773, "c": 11.081}, "sites": [["Cu", "4d", 0, 0.5, 0.25], ["Cd", "2a", 0, 0, 0], ["Ge", "2b", 0, 0, 0.5], ["Se", "8i", 0.2307, 0.2307, 0.3648]], "relaxed_in": "r²SCAN", "before_relaxation": {"source": "a calculated one from the Materials Project", "space_group": "I-42m", "cell": {"a": 5.834, "c": 11.235}, "sites": [["Cu", "4d", 0, 0.5, 0.25], ["Cd", "2a", 0, 0, 0], ["Ge", "2b", 0, 0, 0.5], ["Se", "8i", 0.2315, 0.2315, 0.3638]]}}, "values": {"formation_energy_eV_per_atom": -0.418, "energy_above_hull_meV_per_atom": 3, "cohesive_energy_eV_per_atom": 3.27, "band_gap_eV": 0.16, "gap_is_direct": true, "least_direct_gap_eV": 0.16, "density_g_per_cm3": 5.65, "volume_Å3_per_atom": 23.08, "magnetic_order": "none", "dimensions_of_bonding": 3, "is_polar": false, "nearest_neighbours_Å": {"Cu–Se": 2.41, "Ge–Se": 2.41, "Cd–Se": 2.66}, "neighbours": {"Cu": "4 Se at 2.41 Å [CuSe₄ tetrahedron, angles 106 to 116°]", "Cd": "4 Se at 2.66 Å [CdSe₄ tetrahedron]", "Ge": "4 Se at 2.41 Å [GeSe₄ tetrahedron, angles 103 to 113°]", "Se": "1 Ge at 2.41 Å, 2 Cu at 2.41 Å and 1 Cd at 2.66 Å"}, "lowest_mixture_of_other_formulas": [{"formula": "Cu5Ge2Se7", "space_group": "C2", "share_of_atoms": 0.7, "formation_energy_eV_per_atom": -0.311, "structure_is_by_analogy": true}, {"formula": "CdSe", "space_group": "P6_3mc", "share_of_atoms": 0.25, "formation_energy_eV_per_atom": -0.765, "structure_is_from": "the Materials Project"}, {"formula": "GeSe2", "space_group": "P2_1/c", "share_of_atoms": 0.037, "formation_energy_eV_per_atom": -0.317, "structure_is_from": "the Materials Project"}, {"formula": "Ge", "share_of_atoms": 0.013}], "energy_above_that_mixture_meV_per_atom": 3}, "measured": ["The measured optical gap is 1.2 eV, taken as a direct gap, at 300 K, from a Tauc plot of absorption, on a single crystal, taken here to be of the form with space group I-42m (Brik et al., arXiv:1311.6753, 2013).", "Measured: band gap 1.29 eV (stannite, 300 K, indirect).", "Measured: band gap 1.2 eV (tetragonal stannite, single crystal, 300 K, optical absorption).", "Measured: band gap 1.29 eV (α, stannite type).", "Measured: density 5.45 g/cm³ (α, stannite type).", "Measured: density 5.707 g/cm³ (stannite, 300 K, X-ray)."], "notes_on_the_results": {"notes": ["With a gap as narrow as this crystal's, r²SCAN can put the wrong valley lowest, as it does in Ge.", "Through its 4 Se, Cu shares corners with 4 Cu (Cu–Se–Cu 116°), 4 Cd and 4 Ge. Through its 4 Se, Cd shares corners with 8 Cu and 4 Ge. Through its 4 Se, Ge shares corners with 8 Cu and 4 Cd.", "An estimate puts this formula's other structure higher. It rests on a stored DFT result in the DFT code's r²SCAN+rVV10, shifted by a fit to the scale of the DFT code's r²SCAN. Only the shift depends on a structure that a learned potential relaxed. The nearest is in space group Pc, and is estimated to lie about 15 meV per atom higher.", "The relaxed crystal is itself among the listed phases, one from the Materials Project, and the Materials Project or the COD lists a sample in its space group.", "No moments survive from a start with parallel spins.", "The band gap is direct, at Γ."]}, "run_times": {"relaxation_and_ground_state": ["r²SCAN single point, 5 runs (8 atoms): from 6 s (75 k-points, light settings) to 15 s (200 k-points) on 4 vCPUs (AMD EPYC), summing to 49 s.", "r²SCAN relaxation (8 atoms, 5×5×5 k-mesh, 4 steps): 17 s on 4 vCPUs (AMD EPYC).", "r²SCAN single point with band energies, 3 runs (8 atoms, 147 k-points): from 8 s (bands at 3 k-points) to 15 s (bands at 70 k-points) on 4 vCPUs (AMD EPYC), summing to 31 s.", "Together these used 6.5 vCPU-minutes."]}}